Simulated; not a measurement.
{"formula": "Y10CoAl3", "space_group": "P6_3/mmc", "property": "orbital make-up of the electronic states", "method": {"name": "r²SCAN, with Löwdin's projections of the states", "program": "our DFT code", "known_error": "In our tests on 61 crystals, our DFT code and VASP agreed within 0.05 eV on a centre and 1 point on a share nine times in ten, but another choice of orbitals often changes a share by 10 to 60% of itself, and typically moves a centre by 0.1 eV, or by 0.3 for an early metal's d and 0.7 for a metal's p."}, "notes": ["Our DFT code projects the states on free atoms' orbitals, made orthogonal by Löwdin's method, and our own script averages over energy, so counts and shares are approximate.", "A shell's centre is the mean energy of the middle 80% of its filled states, over all its element's atoms, and its marks are the means around their 10% and 90% points. Its count includes its share of the bonds, so a formally empty shell has one too.", "Energies are from the Fermi level, and states are counted down to −12 eV, or −17 for Y 4d and Al 3p. A shell may have gaps between its marks, so its centre is a mean and needn't be a level. Weight in a distant band can pull a mark far out, and the centre too.", "Densities of states are of both spins, and are converged to about 5%, except beside narrow peaks and in dips. Those at the Fermi level are averaged over about 0.1 eV, so beside a steep edge they take in its tail.", "The rest of the states lies in shells that aren't named, such as most elements' outer s, or in no orbital, as between the atoms. Most metals' empty p shells aren't projected on, so their neighbours' counts and shares take in part of that weight.", "The d shell of Y is wide enough to take in part of the neighbours' states, so its weight in the filled states and at the Fermi level can be too high.", "The remaining notes are on the crystal's structure and ground state.", "r²SCAN puts the magnetic metals Cr, Fe and Co too low in energy beside many of their compounds, so one that has been made can seem unstable, most of all where that element is among its competing phases.", "r²SCAN can give a metal moments that are too large, or that the real one lacks, and can choose the wrong order."], "values": {"filled_shells": {"Y 4d": {"electrons_per_atom": 2.0, "centre_eV": -1.26, "lower_mark_eV": -3.2, "upper_mark_eV": -0.3}, "Co 3d": {"electrons_per_atom": 7.9, "centre_eV": -1.71, "lower_mark_eV": -2.3, "upper_mark_eV": -0.9}, "Al 3p": {"electrons_per_atom": 2.4, "centre_eV": -1.83, "lower_mark_eV": -4.0, "upper_mark_eV": -0.5}}, "states_at_the_fermi_level_per_eV_per_atom": 0.77, "mean_states_per_eV_per_atom_in_ranges_from_the_fermi_level": {"−1.5 to 0 eV": 0.99, "−0.3 to 0 eV": 0.76, "0 to 0.3 eV": 0.86, "0 to 1.5 eV": 1.06}, "shares_at_the_fermi_level_percent": {"Y 4d": 71, "Al 3p": 12, "Co 3d": 3, "the rest": 13}, "states_at_the_fermi_level_per_eV_per_atom_of_its_element": {"Y 4d": 0.77, "Co 3d": 0.33, "Al 3p": 0.45}}, "structure": {"cell": {"a": 9.597, "c": 9.586}, "sites": [["Y", "2a", 0, 0, 0], ["Y", "6h", 0.5421, 0.0842, 0.25], ["Y", "12k", 0.2092, 0.4184, 0.0638], ["Co", "2c", "1/3", "2/3", 0.25], ["Al", "6h", 0.8867, 0.7734, 0.25]], "relaxed_in": "r²SCAN", "starting_structure": "a calculated one from the Materials Cloud three-dimensional crystals database, as copied in the data set Massive Atomic Diversity"}, "ground_state": {"method": "r²SCAN", "program": "our DFT code", "energy_above_hull_meV_per_atom": 14, "magnetic_order": "ferrimagnetic"}, "notes_on_the_results": {"notes": ["Within 1.5 eV of the Fermi level the density of states, per eV and atom and averaged over about 0.1 eV, is highest (1.42) at +1.15 eV. Within 1.5 eV of the Fermi level it is lowest (0.71) at −0.10 eV."]}, "run_times": {"this_property": ["Our DFT code, r²SCAN single point with density of states, 2 runs (28 atoms, 100 k-points, 448-point k-mesh for the density of states, spin-polarised): 1.8 to 3.0 min each on 16 vCPUs (AMD EPYC)."]}}